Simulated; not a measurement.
{"formula": "Ga2TeS4", "space_group": "I4/m", "property": "Bader charges", "method": {"name": "r²SCAN+rVV10, with Bader's analysis of the density", "program": "our DFT code", "known_error": "In our tests on over 100 crystals, our DFT code's and VASP's mean charges of an element differed by 0.01 e in the median, and by about 0.3 e at most, in perchlorates, where our DFT code's match a calculation with all the electrons."}, "notes": ["A Bader charge is not an oxidation state: in a salt it's usually smaller, and in an alloy it also counts how the atoms share the space.", "Our own script averages the atoms' charges, and gives any maximum of the density on a bond between two like atoms of a non-metal or metalloid to those atoms.", "The values leave out spin–orbit coupling.", "The remaining notes are on the crystal's structure and ground state.", "The gap in r²SCAN+rVV10 is typically 20 to 30% too narrow, by our tests."], "values": {"mean_charges_e": {"Ga": 1.3, "Te": 0.69, "S": -0.82}, "mean_basin_volumes_Å3": {"Ga": 12.0, "Te": 30.7, "S": 26.6}}, "structure": {"cell": {"a": 7.246, "c": 6.138}, "sites": [["Ga", "4d", 0, 0.5, 0.25], ["Te", "2a", 0, 0, 0], ["S", "8h", 0.1662, 0.333, 0]], "relaxed_in": "r²SCAN+rVV10", "starting_structure": "a calculated one from the Alexandria database"}, "ground_state": {"method": "r²SCAN+rVV10", "program": "our DFT code", "energy_above_hull_meV_per_atom": 8, "magnetic_order": "none"}, "run_times": {"this_property": ["Our DFT code, r²SCAN+rVV10 single point with Bader charges (7 atoms, 256 k-points): 12 s on 4 vCPUs (AMD EPYC)."]}}